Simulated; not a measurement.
{"formula": "C12H8Cl2FeN4", "space_group": "P2_1/c", "property": "refractive index and optical absorption", "method": {"name": "r²SCAN+rVV10 by independent particles, moved to HSE06's gap, without excitons, local fields, phonons or spin–orbit coupling", "program": "dft", "known_error": "We have no test on magnets, and in our tests on 54 other crystals with direct gaps over 1.2 eV, it missed the refractive index measured below the gap by 3% on average."}, "notes": ["The onsets share the error of HSE06's gap. In our tests on 44 magnetic insulators of 3d metals, HSE06 missed the measured gap, mostly an edge of absorption, by 0.7 eV on average, and was usually too wide.", "The remaining notes are on the crystal's structure and ground state.", "Without a U, the gap in r²SCAN+rVV10 of a compound with moments on an open d shell can be several times too narrow.", "r²SCAN+rVV10 can choose the wrong magnetic order, or give one to a crystal that really has none."], "caution": "Some of these results are doubtful; see the notes after them.", "values": {"refractive_index_at_long_wavelengths": 1.87, "electronic_permittivity": 3.49, "refractive_index_at_589_nm": 2.05, "refractive_index_at_589_nm_by_polarisation": {"at 10° from a": 1.67, "nearly perpendicular to the ab plane": 2.02, "along b": 2.38}, "birefringence_at_long_wavelengths": 0.416, "birefringence_at_589_nm": 0.712, "abbe_number": null, "onset_of_direct_absorption_at_1_per_μm_eV": 2.3, "onset_above_band_gap_eV": 0.0, "onset_of_direct_absorption_at_10_per_μm_eV": 2.33, "direct_absorption_at_589_nm_per_μm": 0, "efficiency_of_an_ideal_solar_cell_0.5_μm_thick_by_direct_absorption_percent": 16.2}, "structure": {"cell": {"a": 3.539, "b": 13.544, "c": 13.088, "beta": 101.47}, "sites": [["Fe", "2a", 0, 0, 0], ["C", "4e", 0.0255, 0.161, 0.3641], ["C", "4e", 0.0917, 0.2225, 0.0061], ["C", "4e", 0.1283, 0.1814, 0.4709], ["C", "4e", 0.1086, 0.7391, 0.2014], ["C", "4e", 0.1289, 0.6669, 0.6611], ["C", "4e", 0.2807, 0.1085, 0.5459], ["N", "4e", 0.0291, 0.6476, 0.5583], ["N", "4e", 0.4154, 0.0525, 0.6095], ["H", "4e", 0.0504, 0.0871, 0.3348], ["H", "4e", 0.17, 0.2048, 0.0883], ["H", "4e", 0.1983, 0.7268, 0.2844], ["H", "4e", 0.2274, 0.6046, 0.7112], ["Cl", "4e", 0.3976, 0.5428, 0.3737]], "relaxed_in": "r²SCAN+rVV10", "starting_structure": "a measured one from the Crystallography Open Database"}, "ground_state": {"method": "r²SCAN+rVV10", "program": "dft", "energy_above_hull_meV_per_atom": 283, "magnetic_order": "antiferromagnetic"}, "notes_on_the_results": {"notes": ["Every transition is moved up by 1.32 eV, which makes the least direct gap 2.30 eV, as in HSE06. That is also its band gap.", "The transition across r²SCAN+rVV10's least direct gap is weak: its Kane energy 2|p|²/m is 0.12 eV, as a mean over polarisations. Several states lie at each end, and the Kane energy is summed over those at one end. The first transition at that point whose mean Kane energy is 1 eV or more lies 3.03 eV higher. But absorption is strong just above that gap, so the transition across the least direct gap doesn't describe the edge.", "Some polarisation reaches 1 per μm at 2.30 eV, and at 2.42 eV all of them do, a spread of 0.12 eV. The first polarisation lies along b and the last along a, 90° apart.", "Up to 9 eV, the mean ε₂, smoothed by 0.1 eV, has peaks of 1.4 at 2.4 eV, 0.48 at 3.6 eV and 6.9 at 5.9 eV.", "The mean index doesn't rise from 656 nm to 486, where it is 1.97 and 1.85, so it has no Abbe number.", "Sunlight (AM1.5G) offers 8.9 mA/cm² above the band gap of 2.30 eV, of which a film 500 nm thick on a mirror, with no reflection at its front, absorbs 8.8. With only the radiative loss of a perfect absorber with that gap, a film's efficiency would be 16.2%. That is as uncertain as the absorption near the edge.", "The shift exceeds the gap that it corrects, so the strength of the absorption near the edge is uncertain. Where that absorption is strong, the index is uncertain too, even at long wavelengths. In a magnet one shift for all transitions is crude, and those within an ion's own shell, which colour many such crystals, are missing. Local fields would lower the index and the absorption most for light polarised perpendicular to its chains.", "The remaining notes are on the crystal's structure and ground state.", "Its volume ends 6% smaller than in the measured structure from which it began. The calculation leaves out thermal and zero-point expansion.", "An atom of Fe has a shortest bond of 2.14 Å, against 2.28 in the starting structure."]}, "run_times": {"this_property": ["HSE06 single point with band energies (108 atoms, 4 k-points, bands at 7 k-points, spin-polarised): 4.2 min on 32 vCPUs (AMD EPYC).", "r²SCAN+rVV10 single point with independent-particle optics (108 atoms, 45 k-points, 301 empty bands, k·p interpolation between the k-points, spin-polarised): 75 min on 32 vCPUs (AMD EPYC).", "r²SCAN+rVV10 single point with independent-particle optics (108 atoms, 45 k-points, 1 k-point for the optics, 151 empty bands, spin-polarised): 7.5 min on 16 vCPUs (AMD EPYC).", "Together these used 44 vCPU-hours."]}}